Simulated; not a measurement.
{"formula": "CoAuO2", "space_group": "P6_3/mmc", "property": "band gap under pressure", "method": {"name": "r²SCAN+U (U = 2.3 eV on Co), from cells of slightly less and more volume with the shape and atoms relaxed, at 0 K", "program": "dft", "known_error": "In our tests of r²SCAN on nine mostly stiff crystals without moments, the gap's dE/d ln V was on average 1.0 eV from the measured one and its dE/dP 7 meV per GPa, though a soft crystal's error per GPa can be many times that."}, "notes": ["The slopes leave out spin–orbit coupling, which can change them.", "The remaining notes are on the crystal's structure and ground state.", "In a compound of low-spin Fe, Co or Ni without moments, the gap in r²SCAN+U can be too wide as well as too narrow.", "With spin–orbit coupling a gap in r²SCAN+U is usually too narrow, so it needn't be nearer the real one than the gap without."], "caution": "Some of these results are doubtful; see the notes after them.", "structure": {"cell": {"a": 2.89, "c": 12.145}, "sites": [["Co", "2a", 0, 0, 0], ["Au", "2c", "1/3", "2/3", 0.25], ["O", "4f", "1/3", "2/3", 0.0783]], "relaxed_in": "r²SCAN+U (U = 2.3 eV on Co)", "starting_structure": "a calculated one from the Materials Project"}, "values": {"gap_slope_with_pressure_meV_per_GPa": -2.1, "gap_slope_with_log_volume_eV": 0.45, "least_direct_gap_slope_with_log_volume_eV": -1.01, "hydrostatic_bulk_modulus_GPa": 209}, "ground_state": {"method": "r²SCAN+U", "program": "dft", "energy_above_hull_meV_per_atom": 0, "band_gap_eV": 0.7, "band_gap_with_spin_orbit_eV": 0.59, "magnetic_order": "none"}, "notes_on_the_results": {"notes": ["With 2% less and more volume (steps of 0.02 in ln V), and the shape and atoms relaxed, the pressure changes by +4.38 and −3.98 GPa, which is a bulk modulus of 209 GPa. Each 1% of volume changes a by 0.40% and c by 0.20%.", "The r²SCAN+U gap changes by −10 meV when squeezed and by +8 meV when stretched, so dE/d ln V is 0.45 eV and dE/dP is −2.1 meV per GPa.", "The least direct gap changes by +20 meV when squeezed and by −21 meV when stretched, so its dE/d ln V is −1.01 eV and its dE/dP is 4.8 meV per GPa.", "A slope of under 1 eV in the volume is within the method's error, so even its sign is unsure."]}, "run_times": {"this_property": ["r²SCAN+U relaxation in a fixed cell, 5 runs (8 atoms, 507 k-points): from 9 s (1 step) to 15 s (3 steps) on 4 vCPUs (AMD EPYC), summing to 59 s.", "r²SCAN+U single point with band energies, 3 runs (8 atoms, 507 k-points, bands at 50 k-points): 10 s each on 4 vCPUs (AMD EPYC), summing to 30 s.", "Together these used 5.9 vCPU-minutes."]}}